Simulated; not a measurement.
{"formula": "BaScSe2", "space_group": "R-3m", "property": "Bader charges", "method": {"name": "r²SCAN+rVV10, with Bader's analysis of the density", "program": "our DFT code", "known_error": "In our tests on over 100 crystals, our DFT code's and VASP's mean charges of an element differed by 0.01 e in the median, and by about 0.3 e at most, in perchlorates, where our DFT code's match a calculation with all the electrons."}, "notes": ["A Bader charge is not an oxidation state: in a salt it's usually smaller, and in an alloy it also counts how the atoms share the space.", "Our own script averages the atoms' charges, and gives any maximum of the density on a bond between two like atoms of a non-metal or metalloid to those atoms.", "Electrons between the atoms, as in an electride, count as an atom's unless the density has a maximum there."], "values": {"mean_charges_e": {"Ba": 1.23, "Sc": 1.69, "Se": -1.46}, "mean_basin_volumes_Å3": {"Ba": 27.2, "Sc": 11.9, "Se": 33.2}}, "structure": {"cell": {"a": 4.111, "c": 21.661}, "sites": [["Ba", "3a", 0, 0, 0], ["Sc", "3b", 0, 0, 0.5], ["Se", "6c", 0, 0, 0.2337]], "relaxed_in": "r²SCAN+rVV10", "starting_structure": "a calculated one from the Alexandria database"}, "ground_state": {"method": "r²SCAN+rVV10", "program": "our DFT code", "energy_above_hull_meV_per_atom": 83, "magnetic_order": "none"}, "run_times": {"this_property": ["Our DFT code, r²SCAN+rVV10 single point with Bader charges (4 atoms, 2,048 k-points): 17 s on 4 vCPUs (AMD EPYC)."]}}